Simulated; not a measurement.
{"formula": "AuNb2S6", "space_group": "C2/m", "property": "electric field gradients and quadrupole couplings", "method": {"name": "r²SCAN+rVV10", "program": "dft", "known_error": "These runs use's own PAW data, which differ from the ground state's."}, "notes": ["The gradients are for atoms at rest. Vzz is the tensor's principal value of largest size. A coupling is the size of eQVzz/h, for the isotope's tabulated quadrupole moment Q (Stone, IAEA, INDC(NDS)-0833, 2021). A site's number counts its element's sites in the structure's order.", "Spin–orbit coupling is left out, which can move the gradients at and beside Au. In our tests it moved some heavy elements' by next to nothing, and Bi's in Bi₂Se₃ by over half."], "caution": "Some of these results are doubtful; see the notes after them.", "values": {"sites": {"Au": {"Vzz_1e21_V_per_m2": 15.1, "asymmetry": 0.22, "Vzz_axis": "along b", "isotope": "197Au", "quadrupole_coupling_size_MHz": 199, "highest_NQR_line_MHz": 100}, "Nb": {"Vzz_1e21_V_per_m2": -5.4, "asymmetry": 0.9, "isotope": "93Nb", "quadrupole_coupling_size_MHz": 41.8, "highest_NQR_line_MHz": 6.49}, "S1": {"Vzz_1e21_V_per_m2": 11.7, "asymmetry": 0.21, "isotope": "33S", "quadrupole_coupling_size_MHz": 19.7, "highest_NQR_line_MHz": 9.91}, "S2": {"Vzz_1e21_V_per_m2": 10.7, "asymmetry": 0.04, "isotope": "33S", "quadrupole_coupling_size_MHz": 18.0, "highest_NQR_line_MHz": 9.02}, "S3": {"Vzz_1e21_V_per_m2": 1.35, "asymmetry": 0.67, "isotope": "33S", "quadrupole_coupling_size_MHz": 2.27, "highest_NQR_line_MHz": 1.22}}}, "structure": {"cell": {"a": 11.951, "b": 3.3, "c": 10.032, "beta": 115.56}, "sites": [["Au", "2a", 0, 0, 0], ["Nb", "4i", 0.3144, 0, 0.705], ["S", "4i", 0.0138, 0, 0.2448], ["S", "4i", 0.2215, 0, 0.1315], ["S", "4i", 0.3405, 0, 0.4585]], "relaxed_in": "r²SCAN+rVV10", "starting_structure": "a calculated one from the Alexandria database"}, "ground_state": {"method": "r²SCAN+rVV10", "program": "dft", "energy_above_hull_meV_per_atom": 38, "magnetic_order": "none"}, "notes_on_the_results": {"notes": ["By Löwdin's projections in the DFT code, Au's d orbitals hold 9.40 electrons, and dxy + dx²−y² − (dxz + dyz)/2 − dz² is −0.34, with z along the axis of Vzz. These counts move charge from anions to cations, so they compare only between sites with like neighbours, and to about 0.03 electron. A positive imbalance makes Vzz more positive, but uneven p orbitals, which aren't counted, often outweigh it.", "The gradient at Au is less sure than the known error says. Those of linear gold(I) were 11 to 38% too small, and those of square-planar gold(III) up to 1.9 mm/s off, most of all where the measured one is near zero.", "At Nb, S1, S2 and S3, a coarser mesh of k-points may change the gradient by up to a quarter, or by 0.04 × 10²¹ V/m² where it is small.", "Where the asymmetry is near 1, Vzz's sign and axis say little."]}, "run_times": {"this_property": ["r²SCAN+rVV10 single point with electric field gradients (9 atoms, 2,541 k-points): 62 s on 16 vCPUs (Intel Xeon).", "r²SCAN+rVV10 single point with electric field gradients on a coarser k-mesh as a check (9 atoms, 1,152 k-points): 2.4 min on 4 vCPUs (Intel Xeon).", "r²SCAN+rVV10 single point (9 atoms, 525 k-points): 13 s on 16 vCPUs (AMD EPYC).", "Together these used 30 vCPU-minutes."]}}